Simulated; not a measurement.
{"formula": "Na4Al3Si3O12Cl", "space_group": "P-43n", "property": "lattice thermal conductivity", "of": {"temperature_K": 300}, "method": {"name": "the phonons' Boltzmann equation with three-phonon, four-phonon and isotope scattering, and wave-like tunnelling between branches, on forces from r²SCAN", "program": "The DFT code, phono3py 4.13 and FourPhonon 1.3, with our own scripts for the force constants", "known_error": "In our test of r²SCAN near 300 K on 44 crystals that are bonded in three dimensions, it lay typically 13% above single crystals' measured values and 50% above polycrystals', and one in ten was off by a factor of 2."}, "notes": ["The conductivity is a mean over directions, for the perfect lattice as it is at 0 K, whether or not that survives to this temperature.", "The force constants were fitted to the forces in 32 randomly displaced supercells, with Born charges found by perturbation theory with r²SCAN.", "The strongest bonds set the cubic forces' share, which says little of a loosely held atom.", "The carriers' medians are weighted by the heat that each mode carries, and that of the free path needn't be the product of the other two. These medians follow whichever modes still carry the heat, so more scattering can raise them.", "Branches are counted from the lowest at each wavevector.", "The phonons' mesh has 125 wavevectors, and a listed mode's share of the heat is that of all its equivalent wavevectors together. The modes nearest Γ also stand for the longer waves that the mesh misses, so their shares, and those of the lowest frequencies, depend on the mesh. The four-phonon rates are sampled at random, so the lifetime and share of a mode that is scattered mostly that way can be far off.", "Tunnelling between branches is in the conductivity, and is left out of the shares of the heat and of the medians.", "Wavevectors q are in the reciprocal axes of the conventional cell.", "The remaining notes are on the crystal's structure and ground state.", "The gap in r²SCAN is typically 20 to 30% too narrow, by our tests."], "caution": "The crystal's structure or ground state is in some doubt; see the notes after the results.", "structure": {"cell": {"a": 8.867}, "sites": [["Na", "8e", 0.1771, 0.1771, 0.1771], ["Al", "6c", 0.25, 0.5, 0], ["Si", "6d", 0.25, 0, 0.5], ["O", "24i", 0.0641, 0.3612, 0.649], ["Cl", "2a", 0, 0, 0]], "relaxed_in": "r²SCAN", "starting_structure": "a measured one from the Crystallography Open Database"}, "values": {"conductivity_W_per_m_K": 4.5, "isotopically_pure_conductivity_W_per_m_K": 4.5, "conductivity_in_100_nm_grains_W_per_m_K": 2.8, "frequency_below_which_heat_is_carried_in_100_nm_grains_cm-1": {"50%": 62, "90%": 299}, "percent_of_heat_by_the_lowest_three_branches_in_100_nm_grains": 63, "lattice_thermal_diffusivity_mm2_per_s": 2.4, "isochoric_heat_capacity_MJ_per_m3_K": 1.88, "heat_carriers": {"median_free_path_nm": 75, "median_speed_km_per_s": 3.2, "median_lifetime_ps": 17, "percent_of_heat_capacity_that_carries_half_the_heat": 0.35}, "frequency_below_which_heat_is_carried_cm-1": {"50%": 45, "90%": 145}, "percent_of_heat_by_frequency_cm-1": {"0 to 50": 57, "50 to 100": 26, "100 to 150": 8, "150 to 200": 2, "200 to 250": 1, "250 to 300": 1, "300 to 350": 1, "over 350": 5}, "percent_of_heat_by_branch": {"1": 35, "2": 28, "3": 16, "4": 1, "5": 1, "6": 0, "7 to 138": 19}, "modes_that_carry_the_most_heat": [{"branch": 1, "at": "q = (1/5, 1/5, 0)", "equivalent_wavevectors": 12, "frequency_cm-1": 34, "speed_km_per_s": 3.1, "lifetime_ps": 60, "percent_of_heat": 13.8}, {"branch": 2, "at": "q = (1/5, 0, 0)", "equivalent_wavevectors": 6, "frequency_cm-1": 29, "speed_km_per_s": 3.8, "lifetime_ps": 51, "percent_of_heat": 9.7}, {"branch": 1, "at": "q = (1/5, 0, 0)", "equivalent_wavevectors": 6, "frequency_cm-1": 29, "speed_km_per_s": 3.8, "lifetime_ps": 51, "percent_of_heat": 9.7}, {"branch": 3, "at": "q = (1/5, 0, 0)", "equivalent_wavevectors": 6, "frequency_cm-1": 47, "speed_km_per_s": 6.2, "lifetime_ps": 18, "percent_of_heat": 9.2}, {"branch": 2, "at": "q = (1/5, 1/5, 0)", "equivalent_wavevectors": 12, "frequency_cm-1": 40, "speed_km_per_s": 3.2, "lifetime_ps": 32, "percent_of_heat": 7.7}, {"branch": 3, "at": "q = (1/5, 1/5, 0)", "equivalent_wavevectors": 12, "frequency_cm-1": 69, "speed_km_per_s": 5.8, "lifetime_ps": 6.2, "percent_of_heat": 4.9}, {"branch": 1, "at": "q = (2/5, 1/5, 0)", "equivalent_wavevectors": 24, "frequency_cm-1": 55, "speed_km_per_s": 2.5, "lifetime_ps": 16, "percent_of_heat": 3.8}, {"branch": 2, "at": "q = (1/5, 1/5, 1/5)", "equivalent_wavevectors": 8, "frequency_cm-1": 44, "speed_km_per_s": 3.2, "lifetime_ps": 24, "percent_of_heat": 3.2}], "heat_capacity_weighted_anharmonic_linewidth_percent_of_frequency": 2.4, "cubic_forces_at_classical_thermal_displacements_percent_of_harmonic": 14, "four_phonon_percent_of_heat_carrying_phonons_scattering": 17, "tunnelling_percent_of_conductivity": 14}, "measured": ["Measured: thermal conductivity 2.51 W/(m K) (sodalite, 298 K)."], "ground_state": {"method": "r²SCAN", "program": "dft", "energy_above_hull_meV_per_atom": 0, "magnetic_order": "none"}, "notes_on_the_results": {"notes": ["The conductivity would be 19% higher without four-phonon scattering, and unchanged in the relaxation-time approximation.", "Our own correction for the longest sound waves, which phono3py's mesh samples poorly, gives 19% of the conductivity.", "The grains' walls are taken to scatter every phonon. The conductivity in grains includes 0.62 W/(m K) of tunnelling, which was calculated again with the walls' scattering added to the modes' widths.", "Tunnelling isn't calculated again for the mean values without four-phonon scattering and with one isotope of each element, but is held at 0.62 W/(m K).", "By the fitted force constants, the lowest optical mode at Γ is 79 cm⁻¹, with 55% of its kinetic energy on Cl and 35% on Na; and the lowest mode of the waves that double the cell, at M, is 58 cm⁻¹, with 30% of its kinetic energy on O, 29% on Cl, 24% on Na and 10% on Si. A mode can be low because its atoms are heavy, so these shares needn't show which atom is held most loosely.", "A separate calculation of its harmonic spectrum, by frozen waves, found no imaginary mode at its own wavevectors.", "The remaining notes are on the crystal's structure and ground state.", "Learned potentials relaxed some other structures of this formula and put them higher, and DFT didn't calculate them, so one may still be lower."]}, "run_times": {"this_property": ["Drawing of randomly displaced supercells: 3 s on 4 vCPUs (AMD EPYC).", "r²SCAN single point, 36 runs: from 11 s (138 atoms, 2 k-points) to 43 s (230 atoms, 4 k-points) on 16 vCPUs (AMD EPYC), summing to 11 min.", "r²SCAN DFPT permittivity and Born charges with their ground state (46 atoms, 3×3×3 k-mesh, further k-points of its own for the field's response): 26 s on 16 vCPUs (AMD EPYC).", "phono3py and FourPhonon, phonon Boltzmann transport with three-phonon scattering and randomly sampled four-phonon processes, after a fit of force constants to given forces (46 atoms, 125 three-phonon q-points): 4.1 min on 16 vCPUs (AMD EPYC).", "Together these used 4.3 vCPU-hours."]}}